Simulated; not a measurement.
{"formula": "Sr5Sb3O", "space_group": "I4/mcm", "property": "a calculation that gave no result", "of": {"calculation": "an absorption spectrum", "settings": {"gap": "HSE06", "wavelength": 589, "thickness": 500}}, "method": {"name": "an absorption spectrum, for the crystal as relaxed in r²SCAN+rVV10", "program": "dft"}, "notes": ["The remaining notes are on the crystal's structure and ground state.", "With spin–orbit coupling a gap in r²SCAN+rVV10 is usually too narrow, so it needn't be nearer the real one than the gap without.", "r²SCAN+rVV10 can choose the wrong magnetic order, or give one to a crystal that really has none."], "caution": "The crystal's structure or ground state is in some doubt; see the notes after the results.", "structure": {"cell": {"a": 8.674, "c": 15.148}, "sites": [["Sr", "4c", 0, 0, 0], ["Sr", "16l", 0.1495, 0.6495, 0.1522], ["Sb", "4a", 0, 0, 0.25], ["Sb", "8h", 0.3582, 0.8582, 0], ["O", "4b", 0, 0.5, 0.25]], "relaxed_in": "r²SCAN+rVV10", "starting_structure": "a calculated one from the Alexandria database"}, "ground_state": {"method": "r²SCAN+rVV10", "program": "dft", "energy_above_hull_meV_per_atom": 28, "magnetic_order": "antiferromagnetic"}, "notes_on_the_results": {"notes": ["The electrons settled in another state when the spectrum was calculated.", "The remaining notes are on the crystal's structure and ground state.", "In r²SCAN+rVV10, a gap as narrow as this crystal's is often half the real one, or less."]}, "run_times": {"this_calculation": ["r²SCAN+rVV10 single point with independent-particle optics (36 atoms, 108 k-points, 499 bands, k·p interpolation between the k-points, spin-polarised): 8.4 min on 16 vCPUs (AMD EPYC).", "r²SCAN+rVV10 single point with independent-particle optics (36 atoms, 108 k-points, 1 k-point for the optics, 147 empty bands, spin-polarised): 8.9 min on 32 vCPUs (AMD EPYC).", "Together these used 7.0 vCPU-hours."]}}